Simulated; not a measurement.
{"formula": "NbW2Fe9", "space_group": "R-3m", "property": "relaxed structure and formation energy", "method": {"name": "r²SCAN", "program": "dft", "known_error": "On magnetic metals in our tests, it missed measured formation enthalpies by 0.08 eV per atom and volumes by 2% on average. Its competing phases and elements may have used any of our builds. Put on one zero, their energies agreed within 0.13 meV per atom in nine of ten, but about one magnetic run in fifty ended in another state."}, "notes": ["A learned potential took the relaxation's first steps, and DFT finished it. No distortion of lower symmetry was looked for, except any that an order of spins or orbitals brings, so the crystal may be unstable against one.", "The values with spin–orbit coupling rest on a further run, with no atom moved and the spins started along c. All the others leave it out.", "The hull is built from a list of measured and predicted phases of these elements, in the same method. Most of those were relaxed by a learned potential and then loosely by DFT, which in a few left the potential's cell as it was.", "In our tests the cohesive energies of 22 transition metals missed by 0.4 eV per atom on average, and a compound carries its elements' errors in proportion.", "The states at the Fermi level are averaged over about 0.1 eV.", "A label such as Fe1 counts that element's sites, in the structure's order.", "The formation energy is relative to bcc Nb, bcc W and ferromagnetic bcc Fe.", "Our list of phases has no other structure of this formula, so none was compared.", "r²SCAN puts the magnetic metals Cr, Fe and Co too low in energy beside many of their compounds, so one that has been made can seem unstable, most of all where that element is among its competing phases. In our tests, the formation energies of CoSb, Co₂P, Zr₂Co, HfCo₂, FeGe, FeSi and Cr₃Si lay about 0.1 to 0.2 eV per atom above measured ones, but those of Pt's alloys with Cr or Fe (CrPt₃, FePt, FePt₃ and Fe₃Pt) lay about as far below.", "r²SCAN can give a metal moments that are too large, or that the real one lacks, and can choose the wrong order."], "values": {"formation_energy_eV_per_atom": 0.174, "energy_above_hull_meV_per_atom": 191, "cohesive_energy_eV_per_atom": 5.19, "band_gap_eV": 0.0, "states_at_fermi_level_per_eV_per_atom": 0.87, "unenhanced_sommerfeld_coefficient_mJ_per_K2_per_mol_of_atoms": 2.04, "density_g_per_cm3": 10.29, "volume_Å3_per_atom": 12.95, "magnetic_order": "ferrimagnetic", "kind_of_order_is_decided_in_this_method": true, "net_moment_μB_per_formula_unit": 20.78, "formation_energy_with_spin_orbit_eV_per_atom": 0.177, "band_gap_with_spin_orbit_eV": 0.0, "states_at_fermi_level_with_spin_orbit_per_eV_per_atom": 0.86, "dimensions_of_bonding": 3, "is_polar": false, "nearest_neighbours_Å": {"Fe–Fe": 2.37, "W–Fe": 2.75, "Nb–Fe": 2.76}, "neighbours": {"Nb": "18 Fe (6 at 2.76 and 12 at 3.12 Å) and 2 W at 3.48 Å", "W": "12 Fe (3 at 2.75, 3 at 2.79 and 6 at 2.80 Å), 3 W at 2.90 Å and 1 Nb at 3.48 Å", "Fe1": "6 Fe at 2.37 Å and 6 W at 2.79 Å [icosahedron]", "Fe2": "9 Fe (3 at 2.43, 3 at 2.46 and 3 at 2.76 Å) and 3 Nb at 2.76 Å", "Fe3": "7 Fe at 2.37 to 2.46 Å, 3 W (1 at 2.75 and 2 at 2.80 Å) and 2 Nb at 3.12 Å [icosahedron]"}, "lowest_mixture_of_other_formulas": [{"formula": "Fe", "share_of_atoms": 0.611}, {"formula": "NbW3", "space_group": "Fm-3m", "share_of_atoms": 0.222, "formation_energy_eV_per_atom": -0.062, "structure_is_by_analogy": true}, {"formula": "NbFe5", "space_group": "F-43m", "share_of_atoms": 0.167, "formation_energy_eV_per_atom": -0.019, "structure_is_from": "Alexandria"}], "energy_above_that_mixture_meV_per_atom": 191}, "structure": {"cell": {"a": 4.772, "c": 23.635}, "sites": [["Nb", "3a", 0, 0, 0], ["W", "6c", 0, 0, 0.1473], ["Fe", "3b", 0, 0, 0.5], ["Fe", "6c", 0, 0, 0.3329], ["Fe", "18h", 0.1653, 0.8347, 0.2481]], "relaxed_in": "r²SCAN", "before_relaxation": {"source": "a calculated one from the Alexandria database", "space_group": "R-3m", "cell": {"a": 4.707, "c": 22.895}, "sites": [["Nb", "3a", 0, 0, 0], ["W", "6c", 0, 0, 0.1397], ["Fe", "3b", 0, 0, 0.5], ["Fe", "6c", 0, 0, 0.3352], ["Fe", "18h", 0.1628, 0.8372, 0.2482]]}}, "run_times": {"relaxation_and_ground_state": ["The learned potential PET-OMat, first guess at the structure, which DFT may not use (12 atoms): 13 s on 4 vCPUs (AMD EPYC).", "r²SCAN single point, 2 runs (12 atoms, spin-polarised): 34 s (64 k-points) and 2.8 min (256 k-points, light settings) on 4 vCPUs (Intel Xeon).", "r²SCAN relaxation, 3 runs (spin-polarised): from 24 s (12 atoms, 256 k-points, 8 steps) to 74 s (24 atoms, 128 k-points, 7 steps) on 16 vCPUs (Intel Xeon), summing to 2.1 min.", "r²SCAN single point, 8 runs (12 atoms, 256 k-points, light settings): from 16 s to 2.2 min (spin-polarised) on 4 vCPUs (Intel Xeon), summing to 8.7 min.", "r²SCAN single point, 9 runs (spin-polarised): from 19 s (24 atoms, 128 k-points, light settings) to 1.7 min (24 atoms, 392 k-points) on 16 vCPUs (Intel Xeon), summing to 5.7 min.", "r²SCAN single point with band energies (12 atoms, 784 k-points, bands at 154 k-points, spin-polarised): 57 s on 16 vCPUs (Intel Xeon).", "r²SCAN single point with density of states (12 atoms, 108 k-points, 864-point k-mesh for the density of states, spin-polarised): 13 s on 16 vCPUs (Intel Xeon).", "r²SCAN+SOC single point with density of states (12 atoms, 108 k-points, 864-point k-mesh for the density of states): 33 s on 16 vCPUs (Intel Xeon).", "Together these used 3.4 vCPU-hours."]}}